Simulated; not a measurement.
{"what": "The least recoil energy that knocks S off a surface, as in sputtering and in the ion step of plasma atomic layer etching", "surface": "a monolayer of MoS₂", "kick": "It's given to the S atom, 25° from the outward normal, towards one azimuth that was drawn at random from those with no atom straight ahead.", "series": "Other records change the material, its ending, the modifier, its coverage, the kicked atoms or the angle.", "method": "Born–Oppenheimer molecular dynamics in plane-wave PAW DFT, with r²SCAN in VASP, a cutoff of 400 eV and no dipole correction. It has Γ alone, Gaussian smearing of 0.08 eV, whose free energy it follows, and the PAW files Mo and S.", "search": "The kicked atoms are given one common velocity, and the rest start still, at 0 K. Velocity Verlet moves them on VASP's forces, with no thermostat and a time step that keeps each move under about 0.1 Å. As bonds stretch, the electrons are solved again from spin-polarised starts, and a lower state is taken. A trial near the threshold then goes back to about where that state became the lower. The energy that it still gains is added to the outward motion of the kicked atoms and their ligands. A trial ends once the leading atom has turned back, or has come clear, with whatever it carries, by 2.5 Å more than the covalent radii's sum and at least 4 Å, or by 0.8 Å less once it's over the whole slab and pulled by under 0.2 eV/Å. One that does neither in 1.6 ps or 700 steps, or that nears the slab's next image, counts as not leaving. One that is clear counts as leaving if it has energy to spare. That is its kinetic energy along the normal, less the binding that remains and the numerical drift of the total energy, of which a hot molecule, or one with atoms that weren't kicked, is charged only its rise's share. The binding comes from the slab and the fragment calculated apart, each neutral and as it stands. Kicks are tried until one that takes it off and one that doesn't lie within 6%. That assumes that a stronger kick never does less, which can fail where the atom runs into others or can take them with it. Where that seemed likely, a weaker kick was tried too.", "limits": "This is one site and one direction, and counts only the first flight. What leaves is taken to be neutral, and the electrons stay in their lowest state that was found. Their total spin is free to change, which a real flight may be too quick for, and would then cost more. There are no vibrations, which would spread the threshold, and no spin–orbit coupling, which would lower it for a heavy open-shell atom. It isn't the ion energy at which sputtering begins, since an ion passes on only part of its energy, and that has to be turned outwards.", "check_against_measurements": "Three thresholds in r²SCAN were checked against electron-beam damage. A threshold's largest part is the energy to free an atom, which was checked by 24 elements' cohesive energies, without zero-point or spin–orbit terms. In r²SCAN those are a mean of 0.36 eV (6%) off, and the differences between elements 0.51 eV (25%), of which 94% have the right sign. Those differences miss the mark of 20% that was set beforehand. The three thresholds meet theirs, which counts as a pass for a compound's bare sheet, though only one of them is such a sheet.", "slab": "Mo₁₆S₃₂, over 140 Å². The sheet has the bulk crystal's lattice, and hangs free. Its lattice is r²SCAN+rVV10's, from our DFT code. Its free atoms were relaxed in r²SCAN in VASP, to a largest force of 0.02 eV/Å.", "threshold_in_r²SCAN": {"eV": 6.66, "between_eV": [6.645, 7.01], "found": "where the spare energy vanishes, by interpolation", "the_S_leaves_just_above_it_as": "S", "ratio_to_the_frozen_removal_energy": 1.1}, "the_kicked_atoms": {"about": "In r²SCAN, before the kick. Bonds are judged by distance, up to 1.25 times the covalent radii's sum, but none is counted between a compound's cations, and only one for an H on a non-metal. Bader's charges scatter by about 0.1 e between like atoms.", "kicked_mass_Da": 32.1, "depth_of_the_S_under_the_highest_atom_Å": 0.0, "bonds_to_the_rest_Å": {"S–Mo": [2.4, 2.4, 2.4]}, "Bader_charges_e": {"the_kicked_S": -0.57, "mean_of_the_atoms_that_hold_it": {"Mo": 1.13}}, "the_slab's_gap_on_these_k_points_eV": 2.32}, "frozen_removal_energy": {"about": "The energy to take the kicked atoms far away with every atom frozen, theirs and the slab's, as single points on the r²SCAN structure. The slab and the free atoms are each neutral, and each the lowest that a few starting spins led to. The other methods start from r²SCAN's electronic states, and only rVV10 has long-range dispersion. Nothing relaxes, so it's more than a desorption energy.", "eV": {"r²SCAN": 6.03, "r²SCAN+rVV10": 6.25, "PBEsol": 6.65, "RPBE": 5.38, "HSE06": 6.08}, "the_methods": "agree that it costs energy", "spread_eV": 1.27, "spread_%_of_r²SCAN's": 21.0, "moments_in_r²SCAN_μB": {"free S": 2, "the slab that is left": 0.0}}, "trials_in_r²SCAN": [{"kick_eV": 6.645, "outcome": "S comes clear, but would fall back", "after_fs": 264, "steps_calculated": 74, "highest_rise_Å": 3.87, "kinetic_energy_along_the_normal_eV": 0.06, "binding_that_remains_eV": 0.06, "spare_eV": -0.01, "gained_by_changes_of_spin_state_eV": 0.08, "drift_of_the_total_energy_%_of_the_kick": 0.1}, {"kick_eV": 7.01, "outcome": "S leaves", "after_fs": 169, "steps_calculated": 54, "highest_rise_Å": 3.91, "kinetic_energy_along_the_normal_eV": 0.39, "binding_that_remains_eV": 0.05, "spare_eV": 0.33, "gained_by_changes_of_spin_state_eV": 0.1, "drift_of_the_total_energy_%_of_the_kick": 0.0}, {"kick_eV": 9.649, "outcome": "S leaves", "after_fs": 78, "steps_calculated": 46, "highest_rise_Å": 3.65, "kinetic_energy_along_the_normal_eV": 2.68, "binding_that_remains_eV": 0.06, "spare_eV": 2.61, "gained_by_changes_of_spin_state_eV": 0.17, "drift_of_the_total_energy_%_of_the_kick": 0.1}], "least_energy_of_a_particle_that_could_give_the_kick": {"about": "By the kinematics of one elastic head-on collision, from the r²SCAN threshold. They hold only for one direct hit from behind the atom, as by an electron that has crossed a thin foil, and aren't thresholds for a plasma's ions.", "an_ion_eV": {"He": 16.9, "Ne": 7.02, "Ar": 6.74, "Kr": 8.31, "Xe": 10.5}, "an_electron_keV": 89.4}, "tests_of_the_method": {"The frozen removal energy in r²SCAN on a shifted 2×2 mesh": {"eV": 5.94, "difference_eV": -0.09, "difference_%": -1.5}}, "structure": {"about": "In Å, with atoms counted from 0.", "cell": [[12.693, 0.0, 0.0], [-6.346, 10.992, 0.0], [0.0, 0.0, 17.1]], "symbols": ["S", "S", "S", "S", "S", "S", "S", "S", "S", "S", "S", "S", "S", "S", "S", "S", "Mo", "Mo", "Mo", "Mo", "Mo", "Mo", "Mo", "Mo", "Mo", "Mo", "Mo", "Mo", "Mo", "Mo", "Mo", "Mo", "S", "S", "S", "S", "S", "S", "S", "S", "S", "S", "S", "S", "S", "S", "S", "S"], "positions": [[1.587, 0.917, 2.0], [0.0, 3.667, 2.006], [-1.586, 6.414, 2.008], [-3.172, 9.161, 2.006], [4.762, 0.918, 2.006], [3.173, 3.667, 2.006], [1.587, 6.414, 2.007], [0.0, 9.162, 2.008], [7.933, 0.918, 2.008], [6.347, 3.666, 2.008], [4.76, 6.414, 2.008], [3.172, 9.161, 2.007], [11.105, 0.917, 2.006], [9.519, 3.666, 2.008], [7.933, 6.413, 2.008], [6.346, 9.16, 2.006], [0.001, 1.833, 3.56], [-1.587, 4.582, 3.564], [-3.173, 7.33, 3.565], [-4.759, 10.078, 3.56], [3.173, 1.833, 3.56], [1.586, 4.582, 3.564], [0.001, 7.33, 3.565], [-1.586, 10.078, 3.564], [6.346, 1.835, 3.565], [4.76, 4.582, 3.564], [3.173, 7.33, 3.565], [1.587, 10.078, 3.565], [9.52, 1.834, 3.565], [7.933, 4.582, 3.566], [6.347, 7.33, 3.565], [4.76, 10.078, 3.564], [1.587, 0.917, 5.116], [0.0, 3.664, 5.119], [-1.586, 6.413, 5.121], [-3.174, 9.163, 5.12], [4.759, 0.919, 5.119], [3.173, 3.664, 5.119], [1.586, 6.413, 5.121], [0.0, 9.162, 5.121], [7.933, 0.918, 5.121], [6.345, 3.666, 5.122], [4.76, 6.413, 5.121], [3.173, 9.162, 5.122], [11.108, 0.918, 5.119], [9.52, 3.666, 5.122], [7.933, 6.414, 5.122], [6.348, 9.163, 5.12]], "held_atoms": [], "kicked_atoms": [33], "direction_of_the_kick": [-0.42, 0.05, 0.906], "moves_of_over_0.2_Å_by_the_end_of_the_trial_at_7.01_eV": {"S 33": [-2.54, 0.18, 3.91]}}, "run_times": ["r²SCAN relaxation in VASP (48 atoms): 223 s on 16 vCPUs (AMD EPYC).", "single point in VASP (r²SCAN), 7 runs (47 to 48 atoms): 67 to 361 s each on 16 vCPUs (AMD EPYC).", "single points of a free atom or molecule in VASP, in several spin states (r²SCAN) (1 atoms): 117 s on 16 vCPUs (AMD EPYC).", "a leg of a r²SCAN trajectory in VASP, 4 runs (48 atoms): 2,482 to 4,524 s each on 16 vCPUs (AMD EPYC, Intel Xeon).", "single points in VASP (r²SCAN, r²SCAN+rVV10, PBEsol, RPBE), 2 runs (47 to 48 atoms): 114 to 132 s each on 16 vCPUs (AMD EPYC).", "single points of a free atom or molecule in VASP, in several spin states (r²SCAN, r²SCAN+rVV10, PBEsol, RPBE) (1 atoms): 101 s on 16 vCPUs (AMD EPYC).", "r²SCAN single point in VASP, with Bader's charges by critic2 (48 atoms): 81 s on 16 vCPUs (AMD EPYC).", "single points in VASP (r²SCAN, HSE06), 2 runs (47 to 48 atoms): 197 to 231 s each on 16 vCPUs (AMD EPYC).", "single points of a free atom or molecule in VASP, in several spin states (r²SCAN, HSE06) (1 atoms): 87 s on 16 vCPUs (AMD EPYC)."]}